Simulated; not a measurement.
{"formula": "KAgHfTe2Se", "space_group": "P2_1/m", "property": "point defect", "of": {"defect": "Ag vacancy"}, "method": {"name": "HSE06 supercell at one k-point, with the atoms held where r²SCAN+rVV10 left them after a search in PBEsol, and corrected for its size", "program": "VASP 6.6.1, with our DFT code for the band gap and the permittivities, and pydefect 0.10.1 for the correction"}, "notes": ["Charges from +1 to −1 were calculated, in a supercell of 48 atoms whose images lie 10.9 Å apart. There, at one mean-value k-point, away from Γ, VASP relaxed eight defect structures with PBEsol, and then, with r²SCAN+rVV10, the best at each charge that the defect held. A relaxation stops, often at its first step in the second functional, once it is predicted to gain under 4 meV more in the first or 8 meV in the second, and that gain is counted. One that runs out of steps may have up to 50 meV left. The size correction (after Kumagai and Oba) uses a static permittivity of 9 to 25 by axis, from our DFT code's perturbation theory with r²SCAN. That functional gives this crystal a direct gap of only 0.35 eV, so the permittivity is a rough one, from a coarse k-mesh that avoids the points of high symmetry.", "A shallow level's depth isn't the hybrid's own, since the model takes its mass and permittivity from the study in r²SCAN.", "The remaining notes are on the crystal's structure and ground state.", "r²SCAN+rVV10 puts Cu's and Ag's filled d levels too high, so such a compound's gap is typically 0.6 to 1.1 eV too narrow, and can close."], "values": {"host_band_gap_eV": 0.62, "stable_charges": [0, -1], "transition_levels": [{"charges": "0/-1", "above_valence_band_eV": 0.03, "below_conduction_band_eV": 0.59, "kind": "shallow acceptor"}]}, "structure": {"cell": {"a": 8.557, "b": 4.096, "c": 10.297, "beta": 109.94}, "sites": [["K", "2e", 0.2404, 0.25, 0.2254], ["Ag", "2e", 0.4261, 0.25, 0.8989], ["Hf", "2e", 0.8219, 0.25, 0.3454], ["Te", "2e", 0.4067, 0.25, 0.6268], ["Te", "2e", 0.7803, 0.25, 0.0597], ["Se", "2e", 0.9594, 0.25, 0.627]], "relaxed_in": "r²SCAN+rVV10", "starting_structure": "a calculated one from the Open Quantum Materials Database"}, "ground_state": {"method": "r²SCAN+rVV10", "program": "our DFT code", "energy_above_hull_meV_per_atom": 0, "magnetic_order": "none"}, "notes_on_the_results": {"notes": ["VASP then ran HSE06 on three of the defect's structures and on the perfect cell, with the atoms held. Those are the states that were stable in r²SCAN or might become so, and the hybrid hasn't tested any other charge. The valence-band top is the perfect cell's highest level, moved by r²SCAN's step from its k-point to the true top, and the gap of 0.6 eV is HSE06's by our DFT code. These values leave out spin–orbit coupling, which narrows the ground state's gap by 0.04 eV.", "As the Fermi level rises through the gap, the defect's charge goes from 0 to −1. (0/−1) is shallow: no deeper state of its hole was found, and a hydrogen-like model with a calculated band mass of 0.44 free-electron masses binds it by roughly 0.028 eV. No positive state was found to be stable in the gap (though the crossing (+1/−1) lies only 0.05 eV inside the valence band).", "Counting from the valence-band top, the study from r²SCAN+rVV10's energies, in the same gap, has (0/−1) shallow, about 0.028 eV from the valence-band top by a hydrogen-like model.", "At a charge of −1, its 4 nearest Te (at first 2.75 to 2.92 Å away) move about 0.1 Å inwards, and its 2 nearest Ag (at first 2.89 Å away) move about 0.05 Å inwards."], "on_the_method": {"known_error": "This sort of defect wasn't checked systematically, but donors' levels deeper than 0.1 eV were 0.3 eV from measured ones on average, and anion vacancies' 0.5 eV."}}, "run_times": {"this_property": ["Our DFT code, r²SCAN single point, 2 runs (12 atoms): 18 s (32 k-points) and 43 s (120 k-points) on 4 vCPUs (Intel Xeon).", "Our DFT code, r²SCAN single point with band energies, 2 runs (12 atoms, 72 k-points): 15 s (bands at 120 k-points) and 21 s (bands at 37 k-points) on 16 vCPUs.", "Our DFT code, r²SCAN single point with band energies (12 atoms, 70 k-points, bands at 4 k-points): 27 s on 4 vCPUs (Intel Xeon).", "Our DFT code, HSE06 single point with band energies, 2 runs (12 atoms, 48 k-points): 6.0 min (bands at 3 k-points) and 6.5 min (bands at 5 k-points) on 16 vCPUs (Intel Xeon).", "Our DFT code, HSE06 single point (12 atoms, 48 k-points): 2.9 min on 16 vCPUs (Intel Xeon).", "Our DFT code, r²SCAN DFPT permittivity and Born charges with their ground state (12 atoms, 30 k-points): 5.8 min on 16 vCPUs (Intel Xeon).", "Our DFT code, r²SCAN DFPT Γ-point phonons with their ground state (12 atoms, 30 k-points): 23 min on 16 vCPUs (Intel Xeon).", "pydefect, finite-size charge corrections, 10 runs: 2 to 3 s each on 4 vCPUs, summing to 21 s.", "Its runs, timed or not, include those on the perfect crystal, and the semilocal search for the defect's structures."]}}